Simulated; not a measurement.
{"fragment": "CH3CH2CH2", "formula": "C3H7", "face": "Mo(111)", "about": "Part of a network of reactions for the thermal atomic layer deposition of Mo on itself. The slab was cut from the crystal at rev-vdW-DF2's lattice (a = 3.149 Å), and is 9.7 Å thick, with its lowest 50% of atoms held. In rev-vdW-DF2 its surface energy is 8% above that of the lowest face that was tried, (110). In rev-vdW-DF2's tests of this slab with Cl, CO and an adatom, a finer k-mesh than the energies' moved an energy of adsorption by up to 0.03 eV (1.5%), a wider cell (where the site was the same) by 0.010 eV (0.6%), and more held layers by 0.06 eV (3.7%), where the percentages are of those energies' mean size.", "method": "Plane-wave PAW DFT. rev-vdW-DF2 made the structures and vibrations, from starts that learned potentials proposed, and r²SCAN+rVV10, optB88-vdW and RPBE are single points on those structures. optB88-vdW is close kin to rev-vdW-DF2, so their agreement shows little, and RPBE has no dispersion, so it binds large fragments too weakly. A star marks what is adsorbed. Each fragment is alone in its cell on a clean face, where a film that grows is crowded and rough. Energies are electronic, with no zero-point energy unless they say so. The slab is Mo84, with its lowest 42 atoms held, in a cell of 1.20 nm² by 27.5 Å, with a dipole correction. Its k-mesh is 2×2 shifted for structures and 3×3 shifted for energies, which are extrapolated from a Gaussian smearing of 0.2 eV. Each energy had a search for lower electronic states. rev-vdW-DF2's also tested for a magnet, and the other methods have spin only where it found one. Free molecules and solids were relaxed in rev-vdW-DF2 too, in cells and meshes of their own, and each method has one cutoff for them and the slab. Atoms count as bonded within 1.22 times the sum of their covalent radii plus 0.1 Å, and hollows of different stacking aren't told apart. Wavenumbers are with the slab held still, so by the reduced mass the stretch of a bond to one of its atoms is too low, by up to about half where that atom is much the lighter.", "search": "The learned potential PET-MAD relaxed 112 starts, which were made by docking it at random sites. It then tried 64 changes to the lowest. Another learned potential relaxed 144 more starts. DFT relaxed 5 of the proposed structures.", "known_errors": ["Against 9 binding energies of H, O and small molecules on Ru, Rh and Ir, derived from measurements, the mean absolute error was 0.33 eV (29% of the mean size) in rev-vdW-DF2, 0.49 (43%) in r²SCAN+rVV10, 0.33 (29%) in optB88-vdW and 0.29 (25%) in RPBE. In rev-vdW-DF2, all of them were too strong. RPBE's error is mostly that of NH₃ and two alkanes, which it binds too weakly or not at all. In rev-vdW-DF2, 7 differences between them of over 0.2 eV (0.61 on average) were 25% off, and 100% had the right sign. So rev-vdW-DF2 missed our pass mark (0.2 eV and 25%, with differences under 50% off and 85% right in sign). Trends between faces are barely tested. No measured case had a halogen, a precursor or a large ligand, or was on Mo or a compound.", "A random 75 early fragments were searched again, about three times as hard and from another seed. In rev-vdW-DF2 that found a state over 0.1 eV lower (3% of a mean formation energy) in 6 of them, by at most 0.8 eV. The larger ones among them had had about 50 to 65 starts on PET-MAD, where later ones have 112."], "formation_energy_eV": {"reaction": "3 CH4(g) → CH3CH2CH2* + 2.5 H2(g)", "rev-vdW-DF2": 1.15, "r²SCAN+rVV10": 1.17, "optB88-vdW": 1.15, "RPBE": 2.21, "range": "1.06 eV, 75% of their mean size (0.02 eV without RPBE)", "signs": "agree"}, "in_rev-vdW-DF2": {"bonded": "C to 1 Mo", "bonds_to_the_slab_Å": {"C1–Mo(s)": [2.24]}, "own_bonds_Å": {"C1–C4": 1.53, "C4–C7": 1.53}, "bader_charge_e": -0.52, "bader_charges_e": {"C1": -0.36, "C4": 0.01, "C7": 0.03}, "work_function_eV": {"clean": 4.27, "with_it": 3.92}, "d_band_centre_of_the_bonded_atoms_when_clean_eV": -0.21, "largest_move_of_a_slab_atom_Å": 0.09, "wavenumbers_cm-1": "52 63 109 164 168 259 267 509 564 793 854 928 997 1022 1137 1171 1241 1253 1332 1353 1437 1442 1446 2605 2614 2730 2762 2935 3005 3009", "poses_and_their_eV_above_it_on_the_structures_mesh": [["C to 1 Mo", 0.0], ["C to 3 Mo; H to 1 Mo (×2); C to 1 Mo", 0.05], ["C to 2 Mo; H to 1 Mo (×2); C to 1 Mo", 0.05], ["C to 2 Mo; H to 1 Mo", 0.06]], "structure_Å": "C1 0.00 0.00 1.49; H2 0.77 0.73 1.88; H3 0.46 -0.96 1.88; C4 -1.32 0.25 2.23; H5 -2.05 -0.54 1.92; H6 -1.72 1.25 1.92; C7 -1.24 0.23 3.76; H8 -0.87 -0.74 4.11; H9 -0.55 1.01 4.11; H10 -2.22 0.42 4.21; Mo(s) -0.42 0.08 -0.71"}, "run_times": ["a search for a fragment's poses with the learned potential PET-MAD (94 atoms): 519 s on 16 vCPUs (Intel Xeon).", "relaxations with a learned potential, and not DFT (94 atoms): 25 s on one shared H100.", "rev-vdW-DF2 relaxation of a slab, 6 runs (84 to 94 atoms): 71 to 359 s each on 16 vCPUs (AMD EPYC, Intel Xeon).", "rev-vdW-DF2 single point on a slab, with a search for lower electronic states, 4 runs (84 to 94 atoms): 73 to 685 s each on 16 vCPUs (AMD EPYC, Intel Xeon).", "r²SCAN+rVV10 single point on a slab, with a search for lower electronic states, 2 runs (84 to 94 atoms): 220 to 958 s each on 16 vCPUs (AMD EPYC, Intel Xeon).", "optB88-vdW single point on a slab, with a search for lower electronic states, 2 runs (84 to 94 atoms): 70 to 76 s each on 16 vCPUs (AMD EPYC).", "RPBE single point on a slab, with a search for lower electronic states, 2 runs (84 to 94 atoms): 80 to 86 s each on 16 vCPUs (AMD EPYC).", "rev-vdW-DF2 force constants of an adsorbate by finite differences in the DFT code, 2 runs (94 atoms): 1,439 to 1,604 s each on 16 vCPUs (Intel Xeon)."]}